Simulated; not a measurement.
{"formula": "NaEuTlSn", "space_group": "F-43m", "property": "relaxed structure and formation energy", "method": {"name": "r²SCAN", "program": "our DFT code", "known_error": "On alloys and other crystals with few anions or none in our tests, it missed measured formation enthalpies by 0.05 eV per atom and volumes by 1.5% on average. Its competing phases and elements may have used any of our builds. Put on one zero, their energies agreed within 0.13 meV per atom in nine of ten, but about one magnetic run in fifty ended in another state."}, "notes": ["A learned potential took the relaxation's first steps, and DFT finished it. No distortion of lower symmetry was looked for, except any that an order of spins or orbitals brings, so the crystal may be unstable against one.", "The values with spin–orbit coupling rest on a further run, with no atom moved and the spins started along c. All the others leave it out. In our tests on six compounds, our DFT code and VASP differed by 0.01 eV per atom on average in the coupling's effect on the formation energy.", "The hull is built from a list of measured and predicted phases of these elements, in the same method. Most of those were relaxed by a learned potential and then loosely by DFT, which in a few left the potential's cell as it was.", "Without spin–orbit coupling, which lowers free atoms of Tl, Pb, Bi and Po, the cohesive energy is too high.", "Our list of phases has no other structure of this formula, so none was compared.", "So a metal's formation energy can be about 0.1 eV too high for each Sn atom, as our fit to measured intermetallics also finds, with a wide scatter. That changes its energy above the hull only where elemental Sn is a competing phase.", "r²SCAN can choose the wrong magnetic order in a metal."], "caution": "Some of these results are doubtful; see the notes after them.", "structure": {"cell": {"a": 7.706}, "sites": [["Na", "4a", 0, 0, 0], ["Eu", "4b", 0.5, 0.5, 0.5], ["Tl", "4c", 0.25, 0.25, 0.25], ["Sn", "4d", 0.75, 0.75, 0.75]], "relaxed_in": "r²SCAN", "before_relaxation": {"source": "a calculated one from the Alexandria database", "space_group": "F-43m", "cell": {"a": 7.748}, "sites": [["Na", "4a", 0, 0, 0], ["Eu", "4b", 0.5, 0.5, 0.5], ["Tl", "4c", 0.25, 0.25, 0.25], ["Sn", "4d", 0.75, 0.75, 0.75]]}}, "values": {"formation_energy_eV_per_atom": -0.462, "energy_above_hull_meV_per_atom": 24, "cohesive_energy_eV_per_atom": 2.61, "band_gap_eV": 0.0, "states_at_fermi_level_per_eV_per_atom": 0.12, "unenhanced_sommerfeld_coefficient_mJ_per_K2_per_mol_of_atoms": 0.28, "density_g_per_cm3": 7.23, "volume_Å3_per_atom": 28.6, "magnetic_order": "antiferromagnetic", "kind_of_order_is_decided_in_this_method": false, "net_moment_μB_per_formula_unit": 0.0, "formation_energy_with_spin_orbit_eV_per_atom": -0.476, "band_gap_with_spin_orbit_eV": 0.0, "states_at_fermi_level_with_spin_orbit_per_eV_per_atom": 0.2, "dimensions_of_bonding": 3, "is_polar": false, "nearest_neighbours_Å": {"Eu–Sn": 3.34, "Eu–Tl": 3.34, "Na–Tl": 3.34}, "neighbours": {"Na": "4 Tl at 3.34 Å, 4 Sn at 3.34 Å and 6 Eu at 3.85 Å", "Eu": "4 Tl at 3.34 Å, 4 Sn at 3.34 Å and 6 Na at 3.85 Å", "Tl": "4 Na at 3.34 Å and 4 Eu at 3.34 Å", "Sn": "4 Eu at 3.34 Å and 4 Na at 3.34 Å"}, "shortest_distances_of_other_pairs_Å": {"Tl–Sn": 3.85}, "lowest_mixture_of_other_formulas": [{"formula": "EuSn", "space_group": "Cmcm", "share_of_atoms": 0.5, "formation_energy_eV_per_atom": -0.806, "structure_is_from": "the Materials Project"}, {"formula": "NaTl", "space_group": "Fd-3m", "share_of_atoms": 0.5, "formation_energy_eV_per_atom": -0.165, "structure_is_from": "the Materials Project"}], "energy_above_that_mixture_meV_per_atom": 24}, "notes_on_the_results": {"notes": ["The states at the Fermi level are averaged over about 0.1 eV. Its bands overlap so little that this average may be what gives it most of them, so they and the Sommerfeld coefficient are only rough.", "The formation energy is relative to bcc Na, distorted bcc Eu (antiferromagnetic in r²SCAN), hcp Tl and grey Sn.", "The magnetic order is undecided, since the lowest states are too close to rank with confidence.", "It has no gap, as the valence and conduction bands overlap, by at least 0.14 eV.", "With spin–orbit coupling it has no gap, as the valence and conduction bands overlap by at least 0.16 eV. Without it there is none, as they overlap by at least 0.14 eV. The two overlaps come from different k-points, so a change in them needn't all be the coupling's."]}, "run_times": {"relaxation_and_ground_state": ["The learned potential PET-OMat, first guess at the structure, which DFT may not use (4 atoms): 12 s on 4 vCPUs (AMD EPYC).", "Our DFT code, r²SCAN single point, 6 runs (spin-polarised): from 10 s (4 atoms, 5×5×5 k-mesh) to 27 s (8 atoms, 216 k-points, light settings) on 4 vCPUs (Intel Xeon), summing to 93 s.", "Our DFT code, r²SCAN single point (8 atoms, 864 k-points, spin-polarised): 17 s on 16 vCPUs (Intel Xeon).", "Our DFT code, r²SCAN relaxation (4 atoms, 7×7×7 k-mesh, spin-polarised, 4 steps): 19 s on 4 vCPUs (Intel Xeon).", "Our DFT code, r²SCAN relaxation (4 atoms, 12×12×12 k-mesh, spin-polarised, 4 steps): 14 s on 16 vCPUs (Intel Xeon).", "Our DFT code, r²SCAN single point with band energies, 4 runs (8 atoms, 864 k-points, spin-polarised): from 21 s (bands at 25 k-points) to 56 s (bands at 328 k-points) on 16 vCPUs (Intel Xeon), summing to 2.5 min.", "Our DFT code, r²SCAN single point with density of states (8 atoms, 108 k-points, 864-point k-mesh for the density of states, spin-polarised): 18 s on 16 vCPUs (Intel Xeon).", "Our DFT code, r²SCAN+SOC single point with density of states (8 atoms, 108 k-points, 864-point k-mesh for the density of states): 57 s on 16 vCPUs (Intel Xeon).", "Our DFT code, r²SCAN+SOC single point with band energies (8 atoms, 108 k-points, bands at 12 k-points): 17 s on 16 vCPUs (Intel Xeon).", "Together these used 80 vCPU-minutes."]}}